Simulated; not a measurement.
{"formula": "AgAlSe2", "space_group": "P3m1", "property": "relaxed structure and formation energy", "method": {"name": "r²SCAN", "program": "dft", "known_error": "On compounds other than oxides and halides in our tests, it missed measured formation enthalpies by 0.06 eV per atom and volumes by 1.6% on average. Its competing phases and elements may have used any of our builds. Put on one zero, their energies agreed within 0.13 meV per atom in nine of ten, but about one magnetic run in fifty ended in another state."}, "notes": ["A learned potential took the relaxation's first steps, and DFT finished it. No distortion of lower symmetry was looked for, except any that an order of spins or orbitals brings, so the crystal may be unstable against one.", "The hull is built from a list of measured and predicted phases of these elements, in the same method. Most of those were relaxed by a learned potential and then loosely by DFT, which in a few left the potential's cell as it was.", "In our tests the cohesive energies of 22 transition metals missed by 0.4 eV per atom on average, and a compound carries its elements' errors in proportion.", "A label such as Se1 counts that element's sites, in the structure's order.", "The formation energy is relative to fcc Ag, fcc Al and trigonal Se.", "r²SCAN puts Cu's and Ag's filled d levels too high, so such a compound's gap is typically 0.6 to 1.1 eV too narrow, and can close."], "values": {"formation_energy_eV_per_atom": -0.644, "energy_above_hull_meV_per_atom": 96, "cohesive_energy_eV_per_atom": 3.52, "band_gap_eV": 1.47, "gap_is_direct": false, "least_direct_gap_eV": 1.59, "density_g_per_cm3": 5.68, "volume_Å3_per_atom": 21.42, "magnetic_order": "none", "dimensions_of_bonding": 3, "is_polar": true, "nearest_neighbours_Å": {"Al–Se": 2.52, "Ag–Se": 2.54}, "neighbours": {"Ag": "4 Se (1 at 2.54 and 3 at 2.79 Å) [AgSe₄, with angles of 84 and 130°]", "Al": "6 Se (3 at 2.52 and 3 at 2.62 Å) [AlSe₆ octahedron, angles 87 to 95°]", "Se1": "3 Al at 2.52 Å and 1 Ag at 2.54 Å", "Se2": "3 Al at 2.62 Å and 3 Ag at 2.79 Å"}, "shortest_distances_of_other_pairs_Å": {"Ag–Ag": 3.72, "Al–Al": 3.72, "Ag–Al": 3.92}, "lowest_mixture_of_other_formulas": [{"formula": "AgAl5Se8", "space_group": "C2", "share_of_atoms": 0.636, "formation_energy_eV_per_atom": -0.921, "structure_is_by_analogy": true}, {"formula": "Ag9AlSe6", "space_group": "P2_13", "share_of_atoms": 0.364, "formation_energy_eV_per_atom": -0.291, "structure_is_from": "the Materials Project"}], "energy_above_that_mixture_meV_per_atom": 47}, "measured": ["Measured on AgAlSe2 (chalcopyrite, I-42d): band gap 2.55 eV.", "Measured on AgAlSe2 (I-42d): band gap 2.5 eV.", "Measured on AgAlSe2 (I-42d): band gap 2.55 eV.", "Measured on AgAlSe2 (I-42d): band gap 2.7 eV (powder, diffuse reflectance).", "Measured on AgAlSe2 (chalcopyrite, I-42d): density 5.07 g/cm³ (X-ray).", "Measured on AlAgSe2 (I-42d): volume 23.83 Å³/atom (diffraction)."], "structure": {"cell": {"a": 3.724, "c": 7.131}, "sites": [["Ag", "1a", 0, 0, 0], ["Al", "1b", "1/3", "2/3", 0.4596], ["Se", "1a", 0, 0, 0.6438], ["Se", "1c", "2/3", "1/3", 0.2499]], "relaxed_in": "r²SCAN", "before_relaxation": {"source": "a calculated one from the Alexandria database", "space_group": "P3m1", "cell": {"a": 3.754, "c": 7.188}, "sites": [["Ag", "1a", 0, 0, 0], ["Al", "1b", "1/3", "2/3", 0.4591], ["Se", "1a", 0, 0, 0.6432], ["Se", "1c", "2/3", "1/3", 0.2492]]}}, "notes_on_the_results": {"notes": ["Through its 4 Se, Ag shares edges with 3 Al, and corners with 6 Ag (Ag–Se–Ag 84°) and 6 Al. Through its 6 Se, Al shares edges with 3 Ag and 6 Al, and corners with 6 Ag.", "The crystal lies 96 meV per atom above another structure of this formula, a measured one (COD 1509160) in space group I-42d. That structure has a formation energy of −0.741 eV per atom and 24.6 Å³ per atom, and is listed with 8 atoms in its primitive cell. On its own mesh of k-points, that structure's gap is 1.8 eV in r²SCAN.", "No moments survive from a start with parallel spins.", "The band gap is indirect, from a point near k = (0, 0.14, 0.08) to Γ. At their nearest, the two edges' k-points lie 0.28 Å⁻¹ apart. The least direct gap lies at Γ. Here k is in the reciprocal axes of the conventional cell."]}, "run_times": {"relaxation_and_ground_state": ["The learned potential PET-MAD, first guess at the structure, which DFT may not use (4 atoms): 11 s on 4 vCPUs (Intel Xeon).", "r²SCAN single point, 2 runs (4 atoms): 9 s (576 k-points) and 11 s (144 k-points, spin-polarised) on 4 vCPUs (AMD EPYC).", "r²SCAN relaxation (4 atoms, 144 k-points, 5 steps): 9 s on 4 vCPUs (AMD EPYC).", "r²SCAN single point with band energies (4 atoms, 144 k-points, bands at 111 k-points): 10 s on 4 vCPUs (AMD EPYC).", "r²SCAN single point with band energies, 2 runs (4 atoms, 144 k-points): 6 s (bands at 33 k-points) and 6 s (bands at 15 k-points) on 4 vCPUs (AMD EPYC).", "Together these used 4.1 vCPU-minutes."]}}